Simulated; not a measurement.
{"formula": "BaSrInSbO6", "space_group": "F-43m", "property": "piezoelectric response", "method": {"name": "r²SCAN, from the Berry phases and stresses of strained cells, the Born charges and the vibrations at Γ, at 0 K", "program": "dft", "known_error": "In our tests of r²SCAN on three crystals like wurtzite, d₃₃ was 2 to 20% from the measured one, and a soft crystal's coefficients, or those whose electrons' and atoms' parts largely cancel, can be much further off."}, "notes": ["The values leave out spin–orbit coupling.", "The remaining notes are on the crystal's structure and ground state.", "The gap of an oxide of Zn, Cd, In or tetravalent Sn in r²SCAN is often half the real one."], "caution": "Some of these results are doubtful; see the notes after them.", "structure": {"cell": {"a": 8.221}, "sites": [["Ba", "4a", 0, 0, 0], ["Sr", "4b", 0.5, 0.5, 0.5], ["In", "4c", 0.25, 0.25, 0.25], ["Sb", "4d", 0.75, 0.75, 0.75], ["O", "24g", 0.5095, 0.25, 0.25]], "relaxed_in": "r²SCAN", "starting_structure": "a calculated one from the Materials Project"}, "values": {"largest_longitudinal_e_C_per_m2": null, "largest_longitudinal_d_pC_per_N": null, "largest_shear_d_pC_per_N": null, "size_of_hydrostatic_d_pC_per_N": null, "largest_longitudinal_g_mV_m_per_N": null, "largest_thickness_coupling_k2_percent": null, "largest_shear_thickness_coupling_k2_percent": null, "largest_clamped_film_e31f_C_per_m2": null, "largest_harvesting_figure_GPa": null, "e_C_per_m2": null, "d_pC_per_N": null}, "ground_state": {"method": "r²SCAN", "program": "dft", "energy_above_hull_meV_per_atom": 24, "magnetic_order": "none"}, "notes_on_the_results": {"notes": ["No reliable coefficients were found. A vibration at Γ is imaginary, at 126i cm⁻¹, so in r²SCAN the crystal would distort, unless zero-point motion or heat holds it. The response to a strain is given only at a minimum. That vibration's kinetic energy is 100% O. Moving the atoms along the vibration at 126i cm⁻¹ would lower the space group to I-4, R3 or Cm, or further, depending on how its components are combined."]}, "run_times": {"this_property": ["r²SCAN DFPT Γ-point phonons, permittivity and Born charges with their ground state (10 atoms, 5×5×5 k-mesh, further k-points of its own for the field's response): 21 s on 16 vCPUs (AMD EPYC)."]}}